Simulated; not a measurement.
{"formula": "LaTaO4", "space_group": "Cmc2_1", "property": "point defect", "of": {"defect": "interstitial La"}, "method": {"name": "r²SCAN supercell at one k-point, searched from several starting structures in PBEsol, relaxed in VASP, given its energies by single points in our DFT code, corrected for its size, and set against HSE06's band edges, with VASP's changes of energy in a larger supercell of 120 atoms", "program": "VASP 6.6.1 for the supercells' structures, with our DFT code for their energies, our DFT code for the band edges and the permittivity, and pydefect 0.10.1 for the correction", "known_error": "This sort of defect wasn't checked systematically, but donors' levels deeper than 0.1 eV were 0.4 eV from measured ones on average, and anion vacancies' 0.6 eV; formation energies were 0.5 eV off for Schottky and Frenkel pairs, nearly all in halides, and a like calculation of neutral oxygen vacancies was 0.8 eV off; those tests had no larger supercell. All those tests but the oxygen vacancies' had VASP's energies for the supercells, and not our DFT code's. The cells weren't relaxed again in our DFT code, which would usually change the energies only slightly."}, "notes": ["Charges from +3 to +1 were calculated, in a supercell of 60 atoms whose images lie 9.5 Å apart. There, at one mean-value k-point, away from Γ, VASP relaxed 22 defect structures with PBEsol, and then, with r²SCAN, the best at each charge that the defect held. A relaxation stops, often at its first step in the second functional, once it is predicted to gain under 4 meV more in the first or 8 meV in the second, and that gain is counted. One that runs out of steps may have up to 50 meV left. The size correction (after Kumagai and Oba) uses a static permittivity of 27 to 67 by axis.", "The remaining notes are on the crystal's structure and ground state.", "In a wide-gap oxide of Ti, V, Nb, Ta, Mo or W, the gap in r²SCAN is typically 0 to 15% below the measured edge of absorption, by our tests."], "caution": "Some of these results are doubtful; see the notes after them.", "values": {"host_band_gap_eV": 4.91, "stable_charges": [3, 2], "further_charges_may_be_stable": true, "transition_levels": [{"charges": "+3/+2", "above_valence_band_eV": null, "below_conduction_band_eV": null}], "formation_energy_with_fermi_level_at_valence_band_top_eV": {"+3": -8.09, "+2": null}, "formation_energy_with_fermi_level_in_mid_gap_eV": -0.72, "growth_for_these_energies": {"favours_the_defect": "most", "chemical_potentials_from_elements_at_0_K_eV": {"La": -2.55}, "in_equilibrium_with": ["elemental Ta", "solid La₃TaO₇ from the Materials Project"]}, "opposite_growth": {"chemical_potentials_from_elements_at_0_K_eV": {"La": -8.45}, "in_equilibrium_with": ["O₂ gas at 1000 K and 1 bar", "solid LaTa₃O₉ (structure by analogy)"], "adds_to_formation_energy_eV": 5.9}, "unpaired_electrons": {"+3": 0, "+2": 1}}, "structure": {"cell": {"a": 3.952, "b": 14.707, "c": 5.649}, "sites": [["La", "4a", 0, 0.1712, 0], ["Ta", "4a", 0, 0.4148, 0.0473], ["O", "4a", 0, 0.0865, 0.5801], ["O", "4a", 0, 0.301, 0.2536], ["O", "4a", 0, 0.3367, 0.7804], ["O", "4a", 0, 0.4692, 0.3901]], "relaxed_in": "r²SCAN", "starting_structure": "a measured one from the Crystallography Open Database"}, "ground_state": {"method": "r²SCAN", "program": "our DFT code", "energy_above_hull_meV_per_atom": 0, "magnetic_order": "none"}, "notes_on_the_results": {"notes": ["The perfect crystal gains by a distortion that a defect or a carrier set off in another calculation, so it is probably unstable at 0 K, and these numbers are for the undistorted form.", "Aligned by the mean electrostatic potential, HSE06's valence-band top lies 0.69 eV below r²SCAN's, and its conduction-band bottom 0.35 eV above r²SCAN's, whose gap is 3.87 eV with the supercell's settings. These values leave out spin–orbit coupling, which narrows the ground state's gap by 0.05 eV. Unless it is said below, a deep level stays put while those edges move, so its depth changes by that edge's shift.", "The formation energies and levels are from single points in our DFT code with r²SCAN, at the same k-point, on the structures that VASP relaxed: the perfect cell's and the defect's at charges of +3, +2 and +1, and also as the trapped electron distorts it. The elements' energies are our DFT code's too, as the chemical potentials are. The structures, the spins, the orbitals that decide which states count, the band masses, the changes in the larger supercell and the relaxation that follows a capture are VASP's. So are r²SCAN's own gap and band edges above.", "With r²SCAN, VASP also relaxed the states that are stable or nearly so in a larger supercell, of 120 atoms whose images lie 12.3 Å apart, and corrected them likewise. That changed their energies by −0.17 eV at +3 and −0.26 eV at +2 with the electron trapped. The results include those changes, while the structures, the relaxation that follows a capture and any other state's energy are the first cell's. Counting from the valence-band top, the first cell alone gave (+3/+2) at 4.37 eV; (+2/+1) not settled; (+1/0) not settled. Not all of that is settled. A still larger cell might move the formation energy by up to as much again, either way.", "It isn't known whether the defect can turn negative.", "At a charge of +3, it has 9 O at 2.31 to 2.73 Å, and one La atom has moved 1.0 Å away from it. At a charge of +2 the defect has the localised electron. 42% of its orbital is on one Ta, with 13% on one La nearby. The Ta's 6 bonds to O, of 1.87 to 2.17 Å, change by between −0.01 and +0.06 Å.", "From its element at 0 K, whatever else that would form, it costs 2.55 eV less.", "The following capture's numbers are only for information, and aren't settled, since the energy of one of its two charges isn't. At a charge of +2 the defect can capture a hole from the valence-band top, which frees 4.28 eV. The atoms then move, by 2.7 amu^½ Å in mass-weighted distance, and give 0.78 eV to phonons, so the emission peaks at 3.51 eV. Of that relaxation, 0.39 eV is the correction for the cell's size, mostly for the ions' polarisation beyond it. The motion and its forces are only those within the cell. By the forces that set off that motion, the phonons' mean energy is 68 meV, and so the Huang–Rhys factor is 11. That makes the band 0.54 eV wide at half its height in the cold, and 0.58 eV at 300 K. The two states' parabolas cross 4.0 eV up, which is the classical barrier to capture without light. Any error in HSE06's gap passes into these energies.", "At a charge of +3 at least one starting structure didn't settle, or rearranged the whole cell, and is left out. Where La has a partly filled d or f shell, its levels are less sure, since r²SCAN misplaces such a shell.", "These further numbers aren't settled. A state at a charge of +1 isn't counted, since this method can't put a further, loosely held electron on the same footing as the trapped first one. If it is counted, then by r²SCAN's own states, at +3, +2 and +1, without the trapped one, the metastable (+2/+1) lies 0.18 eV below the conduction-band bottom. A carrier in a wide orbital is counted from its band edge there, and moves with it from r²SCAN to HSE06. The energy of so spread an electron depends on the cell. At its one k-point, the perfect crystal's lowest empty level lies 0.12 eV above the conduction-band bottom.", "At a charge of +2 the electron is loosely trapped. In our tests such ones came out up to 1.1 eV deeper than in HSE06, so that charge's energy and levels aren't settled. Whether a charge more negative than +2 is stable isn't known, since that turns on an energy that this method can't give.", "These numbers aren't settled, and are only for information. With the Fermi level at the valence-band top, the formation energy came out at −3.80 eV at a charge of +2, 1.07 eV or less at +1 and 5.97 eV or less at 0. A bound isn't a run's energy, but that of the next charge with a weakly bound carrier added. A localised carrier's energy is from an orbital of the distorted cell without it, and moves with its band edge from r²SCAN to HSE06. Counted from the valence-band top, the runs put the level (+3/+2) at 4.28 eV.", "O₂ is taken as no richer than at 1000 K and 1 bar, and all else is at 0 K. With the Fermi level less than 2.70 eV above the valence-band top its energy is below zero, so it would form until it had pushed the Fermi level back.", "The size correction reaches 1.7 eV in the first supercell, so the energy at a charge of +3 is less sure. Only its likeliest places were calculated, so a lower one may have been missed. Only the nearest neighbours are listed, so longer bonds may be left out. In such a compound of Ta, HSE06's gap may be too wide as well as too narrow, and the levels' depths err with it. The edges' error also passes into the formation energies of charged states, and of those with a shallow or localised carrier.", "Another form of this crystal is 5 meV per atom lower, so this one may be unstable to a distortion that this supercell can't hold."]}, "run_times": {"this_property": ["Our DFT code, HSE06 single point with band energies (12 atoms, 36 k-points, bands at 6 k-points): 65 s on 16 vCPUs (AMD EPYC).", "Our DFT code, r²SCAN single point with band energies, 2 runs (12 atoms, 135 k-points): 10 s (bands at 4 k-points) and 17 s (bands at 15 k-points) on 4 vCPUs.", "Our DFT code, r²SCAN DFPT Γ-point phonons, permittivity and Born charges with their ground state (12 atoms, 48 k-points, further k-points of its own for the field's response): 23 s on 16 vCPUs (AMD EPYC).", "pydefect, finite-size charge corrections, 37 runs: 2 to 6 s each on 4 vCPUs, summing to 1.8 min.", "Our DFT code, r²SCAN single point, 5 runs (1 k-point): from 19 s (61 atoms, charged cell) to 48 s (61 atoms, spin-polarised, charged cell) on 4 vCPUs (Intel Xeon), summing to 2.7 min.", "Its runs, timed or not, include those on the perfect crystal, and any on an element, but not those behind its hull of competing phases."]}}